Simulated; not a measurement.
{"formula": "Mn2Co21B6", "space_group": "Fm-3m", "property": "plasma frequency and Fermi velocity", "method": {"name": "r²SCAN", "program": "The DFT code and BoltzTraP2 26.3.1", "known_error": "In our tests on 28 metals, its plasma frequencies missed the measured ones by 13% in the median and were mostly too high, most of all in the magnets Fe and FeSn, at 1.7 and 2.6 times the measured."}, "notes": ["BoltzTraP2 interpolated the bands from 455 irreducible k-points. The sums over the Fermi surface are at 300 K, without spin–orbit coupling. The plasma frequency is Drude's, unscreened. All electrons are taken to have one mean free path λ, which isn't calculated. Correlations that make electrons heavier are left out.", "These are the figures of the magnetic order that is given, and can change much with that order.", "The remaining notes are on the crystal's structure and ground state.", "r²SCAN puts the magnetic metals Cr, Fe and Co too low in energy beside many of their compounds, so one that has been made can seem unstable, most of all where that element is among its competing phases.", "r²SCAN can give a metal moments that are too large, or that the real one lacks, and can choose the wrong order."], "values": {"plasma_frequency_eV": 2.37, "rms_fermi_velocity_1e5_m_per_s": 1.55, "resistivity_times_mean_free_path_1e-16_ohm_m2": 17.1, "spin_polarisation_of_current_percent": 44}, "structure": {"cell": {"a": 10.414}, "sites": [["Mn", "8c", 0.25, 0.25, 0.25], ["Co", "4a", 0, 0, 0], ["Co", "32f", 0.3832, 0.3832, 0.3832], ["Co", "48h", 0, 0.1716, 0.1716], ["B", "24e", 0.2727, 0, 0]], "relaxed_in": "r²SCAN", "starting_structure": "a calculated one from the Materials Project"}, "ground_state": {"method": "r²SCAN", "program": "dft", "energy_above_hull_meV_per_atom": 44, "magnetic_order": "ferromagnetic"}, "notes_on_the_results": {"notes": ["The mean plasma frequency is 2.02 eV for the majority spin and 1.25 eV for the minority spin, which add in squares. In these sums the two spins have 0.23 and 0.65 states per eV and atom, with root-mean-square velocities of 2.59 and 0.95 × 10⁵ m/s. With one relaxation time, the current's spin polarisation is 44%, in favour of the majority spin."]}, "run_times": {"this_property": ["r²SCAN single point with band energies, 16 runs (29 atoms, 7×7×7 k-mesh, spin-polarised): from 26 s (bands at 20 k-points) to 85 s (bands at 160 k-points) on 16 vCPUs (AMD EPYC), summing to 17 min.", "BoltzTraP2, band interpolation and Boltzmann transport, 5 runs (29 atoms): from 10 s (34 bands, 35 irreducible k-points) to 20 s (35 bands, 455 irreducible k-points) on 4 vCPUs (AMD EPYC), summing to 71 s.", "Together these used 4.6 vCPU-hours."]}}